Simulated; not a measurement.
{"material": "amorphous SiO₂/largely crystalline HfO₂ with an oxide layer of 75% Tb and 25% Ca", "family": "dipole layers between amorphous silica and largely crystalline hafnia", "design": {"dopant": "Tb", "codopant": "Ca", "share": 25}, "added_cations_1e14_per_cm2": {"Ca": 1.81, "Tb": 5.44}, "method": "Learned potentials made this structure. NEP89 quenched the two films, and PET-MAD relaxed them, and then, with every mass set to 25 u, melted the middle of the stack at 5000 K, held it at 3200 K for 4.5 ps, cooled it to 1400 K in 9 ps and then to 100 K, and relaxed it. r²SCAN in our DFT code at 500 eV (PAW, Γ point, dipole correction) then relaxed it for up to 12 steps, towards 0.12 eV/Å. Atoms tagged 0 stayed where the potentials put them, and those tagged 2 moved as one body. The undoped stacks' and crystalline oxides' values were calculated beforehand in our DFT code, with the same PAW files. A threshold shift is the vacuum step of a blank, which is the same stack with a layer of HfO₂, less this stack's. The learned potential is poor for open 4f shells, so it melted Y in place of Tb, and only the DFT relaxation tells the two apart. There Tb is trivalent, with its 4f electrons held in the core, so their levels are left out of the gap.", "check_against_measurements": "This method missed its check: for six elements, differences between mean shifts were 0.32 V off, where 0.25 was allowed and predicting no change gives 0.44. That supports a large change's direction, and not its size. The other quantities are unchecked. No measured shift was compared for Ca. No measured shift was compared for Tb.", "limits": "There is no silicon channel, gate metal or fixed charge, and the layer was put at the interface by hand. The potentials have no explicit long-range electrostatics. PET-MAD's energies favour large dipoles more than r²SCAN's do, so it probably exaggerates differences between layers. The slab's free faces can set its gap. The melt's height is fixed by an assumed volume for each oxide, which the added thickness mostly repeats.", "note": "This is one small glass. Its step scatters from glass to glass by 0.6 to 1.2 V, depending on the layer, so only the mean of many is a prediction. A state's shares are as our DFT code divides it among the atoms, and another division would give other shares.", "caution": "Some of these results are doubtful; see the notes after them.", "zero_of_the_shifts": "The blank only adds HfO₂ to HfO₂, which should shift nothing, yet its vacuum step lies 0.26 ± 0.05 V from that of the stack with no layer, for an unknown cause. So the zero of these shifts is unsure by about that much, and those from the blank were mostly more negative than the measured ones.", "threshold_shift_of_all_cells_V": {"mean": -0.544, "standard_error": 0.074, "cells": 127, "mean_from_the_stack_with_no_layer": -0.282}, "r2SCAN": {"vacuum_step_hafnia_less_silica_eV": -1.4, "slab_gap_eV": 4.14, "highest_filled_state_shares": {"O": 0.94, "Si": 0.0, "Hf": 0.03, "Tb": 0.03, "Ca": 0.0}, "lowest_empty_state_shares": {"O": 0.39, "Si": 0.0, "Hf": 0.61, "Tb": 0.0, "Ca": 0.0}, "threshold_shift_V": -0.461, "largest_force_left_eV_per_angstrom": 0.108, "dopants": {"Ca": {"effective_coordination_number": 4.75, "oxygen_bond_angstrom": 2.324, "share_of_its_oxygens_on_Si": 0.8, "share_of_its_oxygens_on_Hf": 0.2}, "Tb": {"effective_coordination_number": 5.6, "oxygen_bond_angstrom": 2.279, "share_of_its_oxygens_on_Si": 0.43, "share_of_its_oxygens_on_Hf": 0.6}}, "Si_O_Si_bridges": 43, "oxygens_on_one_Si": 11, "O_O_bonds": 0}, "structure_from_the_learned_potentials": {"cell_angstrom": [10.5, 10.5, 29.0], "elements": "O O O O Si O Si O O O O O Si O O Si Si Si O Si Si O O O Si O Si O O Si O O O Si O O O O O Si Si O O Si O O O O O Si Si O O O O O O Si Si O Si O O O Si Si O O Si O O Si O Hf Hf O O O O O O O O O O O O Hf O O Hf Hf O O O Hf Hf O O Hf O Hf Hf O Hf Hf Hf Hf O O Hf O Hf O O O O O O O O O O Hf O O O O Hf Hf Hf Hf O O O O Hf O Hf O O Hf O O O O O Tb Tb O O Tb Ca O Tb O O Tb Tb Ca O O O", "tags": "0100111100100001010001101111000100100000111011001000101111110001101011012121122222111221122212221112111211211122221211112111212221121222222121111111111111111111111", "positions_angstrom": [[7.958, 3.794, 7.664], [6.223, 8.784, 10.078], [5.118, 6.359, 5.364], [9.864, 5.05, 6.113], [2.972, 9.559, 9.658], [0.742, 2.832, 9.734], [3.311, 3.602, 11.175], [0.304, 8.6, 13.0], [9.252, 0.925, 7.816], [0.346, 1.408, 5.683], [4.86, 3.246, 11.631], [6.62, 9.999, 7.678], [1.799, 3.466, 8.627], [5.679, 4.941, 7.453], [5.818, 0.955, 5.505], [10.026, 7.357, 12.307], [1.825, 1.175, 6.36], [5.215, 8.61, 11.33], [1.164, 7.209, 6.571], [4.845, 2.131, 6.056], [5.746, 4.946, 5.82], [6.504, 3.556, 9.718], [7.532, 2.433, 11.948], [1.703, 10.051, 6.366], [2.73, 5.092, 15.617], [5.273, 9.873, 12.299], [7.26, 6.488, 11.591], [6.978, 4.93, 11.891], [5.318, 7.782, 7.694], [0.31, 5.913, 7.145], [3.46, 8.271, 6.019], [4.004, 4.236, 16.175], [8.858, 8.914, 8.845], [5.643, 9.071, 8.627], [3.602, 8.414, 10.805], [2.117, 8.838, 8.444], [7.311, 4.863, 5.356], [4.976, 3.59, 5.304], [1.847, 2.175, 7.648], [2.095, 8.552, 6.846], [9.178, 7.421, 9.417], [2.379, 0.314, 10.476], [8.218, 0.598, 10.291], [9.296, 1.217, 6.186], [8.416, 7.105, 12.589], [3.159, 3.72, 9.513], [4.357, 10.012, 8.945], [9.771, 6.56, 8.171], [7.853, 6.68, 10.069], [6.4, 3.652, 8.137], [5.002, 7.804, 6.094], [8.697, 2.614, 5.61], [10.215, 7.518, 10.669], [8.28, 0.032, 5.637], [0.164, 0.251, 9.822], [10.299, 1.59, 11.941], [2.821, 4.969, 11.895], [9.23, 0.008, 9.148], [8.553, 1.146, 11.785], [4.15, 0.974, 14.177], [6.719, 10.214, 6.041], [3.318, 1.574, 5.782], [5.481, 2.404, 7.566], [1.859, 5.78, 16.857], [1.063, 1.445, 10.63], [8.514, 4.124, 6.168], [2.206, 2.443, 11.673], [6.064, 8.851, 5.416], [6.446, 3.496, 11.32], [5.804, 7.212, 11.934], [1.253, 4.799, 7.878], [4.542, 9.983, 13.784], [6.157, 2.305, 21.872], [8.361, 2.355, 16.396], [7.622, 2.303, 23.265], [10.156, 9.343, 17.988], [9.722, 4.019, 19.913], [0.904, 5.805, 21.876], [0.904, 9.31, 21.872], [0.907, 2.308, 21.882], [8.88, 9.318, 21.675], [3.668, 7.559, 23.631], [7.384, 9.375, 17.928], [10.067, 0.526, 20.085], [10.06, 7.596, 20.049], [6.474, 4.051, 23.694], [3.631, 9.32, 21.676], [0.998, 0.398, 17.456], [9.777, 7.338, 15.951], [3.666, 4.057, 23.642], [5.044, 7.554, 22.166], [7.626, 5.802, 23.264], [7.0, 7.276, 16.386], [1.229, 7.558, 23.684], [8.882, 2.306, 21.683], [5.038, 0.556, 22.164], [8.484, 5.754, 16.448], [2.319, 7.517, 19.149], [4.647, 2.06, 17.818], [10.288, 0.558, 22.167], [4.735, 0.593, 19.993], [6.226, 7.564, 18.282], [3.461, 9.201, 19.532], [6.479, 7.553, 23.69], [3.485, 5.835, 19.531], [6.122, 0.585, 18.32], [7.626, 9.307, 23.261], [3.37, 2.309, 19.379], [6.774, 0.956, 16.414], [8.505, 0.114, 12.993], [2.376, 5.805, 23.261], [6.154, 9.305, 21.876], [2.375, 2.307, 23.27], [8.914, 4.057, 23.638], [2.281, 4.192, 19.409], [1.222, 0.555, 23.693], [9.207, 0.656, 15.512], [4.7, 6.18, 17.935], [1.935, 9.028, 16.845], [7.382, 2.577, 18.29], [8.913, 0.555, 23.639], [7.566, 7.642, 19.785], [4.776, 4.019, 19.878], [8.836, 5.998, 19.673], [6.471, 0.556, 23.69], [9.902, 1.924, 17.841], [3.664, 0.558, 23.638], [1.226, 4.059, 23.696], [10.291, 7.558, 22.162], [8.859, 2.1, 19.623], [8.818, 9.344, 19.544], [10.29, 4.055, 22.17], [7.397, 5.581, 18.283], [8.881, 5.808, 21.678], [8.918, 7.559, 23.632], [3.634, 5.803, 21.678], [2.375, 9.31, 23.26], [3.631, 2.31, 21.684], [5.038, 4.052, 22.169], [9.948, 5.917, 18.016], [6.155, 5.801, 21.879], [0.653, 7.602, 17.401], [4.815, 7.555, 20.081], [9.651, 4.022, 16.163], [7.532, 0.52, 19.8], [3.289, 8.918, 13.745], [4.833, 9.234, 18.005], [5.706, 4.132, 17.61], [3.251, 2.152, 15.687], [3.119, 6.333, 14.661], [2.064, 2.261, 17.684], [0.66, 3.977, 17.827], [3.859, 8.129, 15.916], [7.196, 4.086, 15.986], [0.078, 0.094, 13.895], [1.899, 3.872, 14.904], [1.43, 0.837, 15.542], [7.572, 9.514, 15.657], [2.479, 7.081, 12.751], [0.894, 3.942, 12.875], [5.56, 9.324, 14.884], [2.29, 0.285, 19.117], [0.431, 6.097, 12.758]]}, "structure_after_r2SCAN": {"cell_angstrom": [10.5, 10.5, 29.0], "elements": "O O O O Si O Si O O O O O Si O O Si Si Si O Si Si O O O Si O Si O O Si O O O Si O O O O O Si Si O O Si O O O O O Si Si O O O O O O Si Si O Si O O O Si Si O O Si O O Si O Hf Hf O O O O O O O O O O O O Hf O O Hf Hf O O O Hf Hf O O Hf O Hf Hf O Hf Hf Hf Hf O O Hf O Hf O O O O O O O O O O Hf O O O O Hf Hf Hf Hf O O O O Hf O Hf O O Hf O O O O O Tb Tb O O Tb Ca O Tb O O Tb Tb Ca O O O", "tags": "0100111100100001010001101111000100100000111011001000101111110001101011012121122222111221122212221112111211211122221211112111212221121222222121111111111111111111111", "positions_angstrom": [[7.958, 3.794, 7.664], [6.226, 8.74, 10.058], [5.118, 6.359, 5.364], [9.864, 5.05, 6.113], [2.974, 9.543, 9.645], [0.723, 2.82, 9.711], [3.261, 3.533, 11.162], [0.249, 8.421, 12.995], [9.252, 0.925, 7.816], [0.346, 1.408, 5.683], [4.809, 3.212, 11.623], [6.62, 9.999, 7.678], [1.799, 3.466, 8.627], [5.679, 4.941, 7.453], [5.818, 0.955, 5.505], [9.907, 7.246, 12.277], [1.825, 1.175, 6.36], [5.168, 8.519, 11.262], [1.164, 7.209, 6.571], [4.845, 2.131, 6.056], [5.746, 4.946, 5.82], [6.473, 3.546, 9.714], [7.455, 2.374, 11.935], [1.703, 10.051, 6.366], [2.531, 4.91, 15.434], [5.246, 9.779, 12.22], [7.185, 6.426, 11.525], [6.957, 4.872, 11.88], [5.318, 7.782, 7.694], [0.31, 5.913, 7.145], [3.46, 8.271, 6.019], [3.82, 4.058, 15.937], [8.858, 8.914, 8.845], [5.643, 9.071, 8.627], [3.573, 8.349, 10.72], [2.117, 8.838, 8.444], [7.311, 4.863, 5.356], [4.976, 3.59, 5.304], [1.847, 2.175, 7.648], [2.095, 8.552, 6.846], [9.135, 7.405, 9.398], [2.346, 0.28, 10.447], [8.152, 0.634, 10.193], [9.296, 1.217, 6.186], [8.29, 7.091, 12.548], [3.159, 3.676, 9.502], [4.357, 10.012, 8.945], [9.771, 6.56, 8.171], [7.811, 6.628, 10.017], [6.4, 3.652, 8.137], [5.002, 7.804, 6.094], [8.697, 2.614, 5.61], [10.147, 7.494, 10.661], [8.28, 0.032, 5.637], [0.129, 0.22, 9.829], [10.216, 1.584, 11.878], [2.703, 4.881, 11.839], [9.205, 0.0, 9.129], [8.481, 1.111, 11.704], [4.069, 0.813, 14.05], [6.719, 10.214, 6.041], [3.318, 1.574, 5.782], [5.481, 2.404, 7.566], [1.666, 5.562, 16.69], [1.039, 1.419, 10.598], [8.514, 4.124, 6.168], [2.165, 2.361, 11.641], [6.064, 8.851, 5.416], [6.391, 3.452, 11.313], [5.71, 7.098, 11.834], [1.253, 4.799, 7.878], [4.46, 9.83, 13.67], [5.913, 2.029, 21.597], [8.171, 2.096, 16.149], [7.378, 2.026, 22.99], [9.913, 9.087, 17.718], [9.518, 3.754, 19.638], [0.66, 5.529, 21.6], [0.661, 9.033, 21.597], [0.663, 2.032, 21.607], [8.636, 9.042, 21.399], [3.424, 7.283, 23.356], [7.164, 9.078, 17.68], [9.839, 0.25, 19.806], [9.843, 7.326, 19.765], [6.23, 3.774, 23.419], [3.387, 9.043, 21.401], [0.781, 0.147, 17.251], [9.551, 7.098, 15.683], [3.423, 3.781, 23.367], [4.8, 7.277, 21.89], [7.383, 5.526, 22.989], [6.793, 6.984, 16.134], [0.986, 7.282, 23.409], [8.639, 2.03, 21.408], [4.794, 0.279, 21.889], [8.271, 5.485, 16.168], [2.097, 7.258, 18.93], [4.445, 1.795, 17.55], [10.044, 0.282, 21.892], [4.522, 0.326, 19.727], [6.022, 7.28, 18.029], [3.24, 8.931, 19.269], [6.236, 7.277, 23.415], [3.256, 5.581, 19.26], [5.906, 0.297, 18.042], [7.383, 9.031, 22.986], [3.176, 2.048, 19.138], [6.645, 0.675, 16.181], [8.432, -0.009, 12.823], [2.133, 5.529, 22.986], [5.91, 9.028, 21.6], [2.131, 2.03, 22.994], [8.67, 3.781, 23.363], [2.084, 3.938, 19.174], [0.979, 0.279, 23.418], [9.115, 0.396, 15.348], [4.486, 5.929, 17.682], [1.723, 8.774, 16.639], [7.185, 2.347, 18.034], [8.67, 0.278, 23.364], [7.35, 7.36, 19.532], [4.573, 3.748, 19.624], [8.622, 5.727, 19.398], [6.227, 0.279, 23.415], [9.702, 1.688, 17.598], [3.421, 0.282, 23.363], [0.982, 3.783, 23.421], [10.048, 7.282, 21.887], [8.636, 1.835, 19.352], [8.587, 9.071, 19.276], [10.047, 3.778, 21.895], [7.183, 5.31, 18.024], [8.637, 5.532, 21.403], [8.675, 7.283, 23.356], [3.39, 5.527, 21.403], [2.132, 9.034, 22.984], [3.388, 2.034, 21.408], [4.795, 3.775, 21.894], [9.718, 5.672, 17.732], [5.911, 5.525, 21.604], [0.418, 7.357, 17.15], [4.6, 7.293, 19.814], [9.456, 3.766, 15.882], [7.31, 0.252, 19.512], [3.2, 8.785, 13.571], [4.62, 8.974, 17.747], [5.511, 3.877, 17.363], [3.08, 1.963, 15.52], [2.894, 6.172, 14.499], [1.858, 1.998, 17.51], [0.447, 3.724, 17.584], [3.688, 7.936, 15.728], [6.998, 3.814, 15.714], [0.015, -0.028, 13.72], [1.678, 3.687, 14.762], [1.309, 0.617, 15.382], [7.497, 9.205, 15.438], [2.311, 6.979, 12.595], [0.713, 3.805, 12.749], [5.44, 9.101, 14.749], [2.067, 0.007, 18.897], [0.243, 5.928, 12.642]]}, "notes_on_the_results": {"known_limit": "Where our DFT code holds a lanthanide's 4f shell in the core, it uses pslibrary's PAW files with an added f projector. That projector was set by agreement with VASP, so a repeat in VASP isn't wholly independent. "}, "run_times": ["melt and quench of 2 cells with the learned potential PET-MAD, 64 runs (163 atoms): 2,043 to 5,479 s each on 4 vCPUs (AMD EPYC, Intel Xeon).", "r²SCAN relaxation in our DFT code, 127 runs (163 atoms): 131 to 1,026 s each on 16 vCPUs (AMD EPYC, Intel Xeon).", "HSE06 single point in our DFT code, 4 runs (163 atoms): 568 to 912 s each on 16 vCPUs (AMD EPYC, Intel Xeon)."]}